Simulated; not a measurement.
{"formula": "Ba4AlIr2O10", "space_group": "Cmc2_1", "property": "altermagnetism and spin splitting", "method": {"name": "r²SCAN", "program": "dft", "known_error": "Its classing of a given order agreed with a second analysis for all 137 antiferromagnets in our tests, so it is as sure as the calculated order and structure."}, "notes": ["These values belong to the calculated collinear order, which may well not be the real one, and another order would have others.", "The values leave out spin–orbit coupling.", "The remaining notes are on the crystal's structure and ground state.", "The ground state's band edges weren't searched for again with spin–orbit coupling, so its gap with that may be too wide. The ground state's two gaps alone don't show whether spin–orbit coupling has inverted the bands.", "r²SCAN can choose the wrong magnetic order, or give one to a crystal that really has none."], "caution": "The crystal's structure or ground state is in some doubt; see the notes after the results.", "structure": {"cell": {"a": 5.701, "b": 13.423, "c": 12.948}, "sites": [["Ba", "4a", 0, 0.0051, 0], ["Ba", "4a", 0, 0.2113, 0.2406], ["Ba", "4a", 0, 0.29, 0.522], ["Ba", "4a", 0, 0.4886, 0.7662], ["Al", "4a", 0, 0.3871, 0.0378], ["Ir", "4a", 0, 0.1313, 0.7335], ["Ir", "4a", 0, 0.246, 0.8858], ["O", "4a", 0, 0.0138, 0.2255], ["O", "4a", 0, 0.2081, 0.0322], ["O", "4a", 0, 0.2879, 0.733], ["O", "4a", 0, 0.4812, 0.5433], ["O", "8b", 0.2179, 0.3546, 0.9253], ["O", "8b", 0.2303, 0.1348, 0.8498], ["O", "8b", 0.2468, 0.3631, 0.1309]], "relaxed_in": "r²SCAN", "starting_structure": "a calculated one from the Materials Project"}, "values": {"is_altermagnet": false, "largest_spin_moment_within_a_sphere_μB": 0.27, "best_other_order_less_best_altermagnet_meV_per_magnetic_atom": -14}, "ground_state": {"method": "r²SCAN", "program": "dft", "energy_above_hull_meV_per_atom": 20, "magnetic_order": "antiferromagnetic"}, "notes_on_the_results": {"notes": ["In the calculated order, spins are opposed in all of the Ir1–Ir1 pairs at 5.70 Å and in half at 7.29 Å. An element's sites are numbered as they come in the structure. The real crystal's pattern can be another.", "It isn't an altermagnet, since a translation takes one spin's atoms to the other's, which makes the two spins' bands the same at every k-point. Of the orders that were searched, the best altermagnet lies 14 meV per magnetic atom higher. That compares the best order of each sort on the structure and k-points of the search's rougher runs, and so leaves out what each gains by relaxing.", "The remaining notes are on the crystal's structure and ground state.", "In r²SCAN, a gap as narrow as this crystal's is often half the real one, or less."]}}